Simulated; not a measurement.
{"formula": "Fe2RhCu", "space_group": "I4/mmm", "property": "orbital make-up of the electronic states", "method": {"name": "r²SCAN, with Löwdin's projections of the states", "program": "our DFT code", "known_error": "In our tests on 61 crystals, our DFT code and VASP agreed within 0.05 eV on a centre and 1 point on a share nine times in ten, but another choice of orbitals often changes a share by 10 to 60% of itself, and typically moves a centre by 0.1 eV, or by 0.3 for an early metal's d and 0.7 for a metal's p."}, "notes": ["Our DFT code projects the states on free atoms' orbitals, made orthogonal by Löwdin's method, and our own script averages over energy, so counts and shares are approximate.", "A shell's centre is the mean energy of the middle 80% of its filled states, over all its element's atoms, and its marks are the means around their 10% and 90% points. Its count includes its share of the bonds, so a formally empty shell has one too.", "Energies are from the Fermi level, and states are counted down to −12 eV. A shell may have gaps between its marks, so its centre is a mean and needn't be a level. Weight in a distant band can pull a mark far out, and the centre too.", "Densities of states are of both spins, and are converged to about 5%, except beside narrow peaks and in dips. Those at the Fermi level are averaged over about 0.1 eV, so beside a steep edge they take in its tail.", "The rest of the states lies in shells that aren't named, such as most elements' outer s, or in no orbital, as between the atoms. Most metals' empty p shells aren't projected on, so their neighbours' counts and shares take in part of that weight.", "The remaining notes are on the crystal's structure and ground state.", "r²SCAN puts the magnetic metals Cr, Fe and Co too low in energy beside many of their compounds, so one that has been made can seem unstable, most of all where that element is among its competing phases.", "r²SCAN can give a metal moments that are too large, or that the real one lacks, and can choose the wrong order."], "caution": "The crystal's structure or ground state is in some doubt; see the notes after the results.", "structure": {"cell": {"a": 3.7, "c": 7.32}, "sites": [["Fe", "4d", 0, 0.5, 0.25], ["Rh", "2a", 0, 0, 0], ["Cu", "2b", 0, 0, 0.5]], "relaxed_in": "r²SCAN", "starting_structure": "a calculated one from the Alexandria database"}, "values": {"filled_shells": {"Fe 3d": {"electrons_per_atom": 6.6, "centre_eV": -3.1, "lower_mark_eV": -5.1, "upper_mark_eV": -0.8}, "Rh 4d": {"electrons_per_atom": 8.5, "centre_eV": -2.96, "lower_mark_eV": -5.2, "upper_mark_eV": -1.1}, "Cu 3d": {"electrons_per_atom": 9.7, "centre_eV": -3.3, "lower_mark_eV": -4.7, "upper_mark_eV": -1.9}}, "states_at_the_fermi_level_per_eV_per_atom": 0.53, "mean_states_per_eV_per_atom_in_ranges_from_the_fermi_level": {"−1.5 to 0 eV": 0.98, "−0.3 to 0 eV": 0.57, "0 to 0.3 eV": 0.5, "0 to 1.5 eV": 0.79}, "shares_at_the_fermi_level_percent": {"Fe 3d": 58, "Rh 4d": 16, "Cu 3d": 4, "the rest": 22}, "states_at_the_fermi_level_per_eV_per_atom_of_its_element": {"Fe 3d": 0.62, "Rh 4d": 0.35, "Cu 3d": 0.078}}, "ground_state": {"method": "r²SCAN", "program": "our DFT code", "energy_above_hull_meV_per_atom": 105, "magnetic_order": "ferromagnetic"}, "notes_on_the_results": {"notes": ["Within 1.5 eV of the Fermi level the density of states, per eV and atom and averaged over about 0.1 eV, is highest (1.56) at −1.35 eV. Within 1.5 eV of the Fermi level it is lowest (0.48) at +0.25 eV.", "The remaining notes are on the crystal's structure and ground state.", "The ground state leaves out spin–orbit coupling, which is strong on Rh, and can change or remove the moments, and with them the order and any gap."]}, "run_times": {"this_property": ["Our DFT code, r²SCAN single point with density of states (4 atoms, 11×11×11 k-mesh, 20×20×20 k-mesh for the density of states, spin-polarised): 21 s on 16 vCPUs (AMD EPYC)."]}}